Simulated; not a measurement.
{"fragment": "RuCp2", "formula": "RuC10H10", "covered_by": "Al*, 24 in the cell, or 14.9 a nm²", "abbreviations": {"Cp": "cyclopentadienyl, C5H5"}, "face": "RuAl(100)", "about": "Part of a network of reactions for the thermal atomic layer deposition of RuAl on itself. The slab was cut from the crystal at rev-vdW-DF2's lattice (a = 2.993 Å), and is 8.8 Å thick, with its lowest 57% of atoms held and Al outermost. In rev-vdW-DF2 it had the lowest surface energy of 8 endings of 5 low-index faces that aren't polar, each in its smallest cell, at chemical potentials midway between those of the film's equilibria with its two neighbouring solids. In rev-vdW-DF2's tests of this slab with Cl, CO and an adatom, a finer k-mesh than the energies' moved an energy of adsorption by up to 0.02 eV (0.9%), a wider cell (where the site was the same) by 0.02 eV (0.9%), and more held layers by 0.02 eV (1.2%), where the percentages are of those energies' mean size.", "method": "Plane-wave PAW DFT in our DFT code. rev-vdW-DF2 made the structures and vibrations, from starts that learned potentials proposed, and r²SCAN+rVV10, optB88-vdW and RPBE are single points on those structures. optB88-vdW is close kin to rev-vdW-DF2, so their agreement shows little. RPBE has no dispersion, so it binds large fragments too weakly, to the slab and to each other. A star marks what is adsorbed. Energies are electronic, with no zero-point energy unless they say so. PET-MAD ran with D3 dispersion. The slab is Al72Ru54, with its lowest 72 atoms held, in a cell of 1.61 nm² by 30 Å, with a dipole correction. Its k-mesh is 2×2 shifted for structures and 3×3 for energies, which are extrapolated from a Gaussian smearing of 0.2 eV. Each energy had a search for lower electronic states. rev-vdW-DF2's also tested for a magnet, and the other methods have spin only where it found one. In a bond or a structure the slab's atoms are marked (s) and the layer's (l), and z is from the slab's highest atom under the layer alone. Atoms count as bonded within 1.22 times the sum of their covalent radii plus 0.1 Å, and hollows of different stacking aren't told apart. Wavenumbers are with the slab held still, so by the reduced mass the stretch of a bond to one of its atoms is too low, by up to about half where that atom is much the lighter. The layer is held still too, so the stretch of a heavy atom's bond to one of its light atoms can be several times too low. The layer serves as the surface. Its atoms stay near their places in the lowest arrangement found in which all touch the slab, and none of the slab's moves by over about 1.8 Å. Each energy is taken against that layer alone. Whatever the equation names is added to the whole layer. Whether such a layer would form, or last at a process's temperature, isn't tested here.", "the_layer_alone_in_rev-vdW-DF2": {"copies_by_their_bonds": {"Al to 4 Al and 1 Ru": 12, "Al to 4 Al": 6, "no bond to the slab": 6}, "contacts_of_bonding_length_between_copies": {"Al–Al": 60}}, "known_errors": ["Against 9 binding energies of H, O and small molecules on Ru, Rh and Ir, derived from measurements, the mean absolute error was 0.33 eV (29% of the mean size) in rev-vdW-DF2, 0.49 (43%) in r²SCAN+rVV10, 0.33 (29%) in optB88-vdW and 0.29 (25%) in RPBE. In rev-vdW-DF2, all of them were too strong. RPBE's error is mostly that of NH₃ and two alkanes, which it binds too weakly or not at all. In rev-vdW-DF2, 7 differences between them of over 0.2 eV (0.61 on average) were 25% off, and 100% had the right sign. So rev-vdW-DF2 missed our pass mark (0.2 eV and 25%, with differences under 50% off and 85% right in sign). Trends between faces are barely tested. No measured case had a halogen, a precursor or a large ligand, or was on Mo or a compound.", "In all 26 whole reactions that were checked against tabulated enthalpies (of metal halides, carbonyls and RuO₄), all four methods put the way from the gaseous precursor to the film too far uphill, by a mean 1.6 to 1.9 eV a molecule (47% to 57% of the mean size). Their spread doesn't show this error, and how it's shared among the steps is unknown.", "That check is of clean faces. Among spectators only two values were checked, water's binding among O on Ru and CO's barrier to burning among O on Rh (with 0.44 of a layer, against the measured 0.5), and the mean absolute error was 0.18 eV (20% of the mean size) in rev-vdW-DF2, 0.33 (37%) in r²SCAN+rVV10, 0.18 (21%) in optB88-vdW and 0.27 (30%) in RPBE. These are too few for a pass.", "A lower arrangement may exist. A fragment that is no step's reactant has seldom had such a start.", "Of 161 random states and tops on covered faces, a search twice as long from another seed found one lower by over 0.1 eV for 29 (18%), by 1.12 eV at most, and only a higher one for 25. It found one for 1 of the 2 that had none.", "In 14 random cases with no spin in the narrower cells, VASP's r²SCAN+rVV10 gave the saddles' heights over their two ends within 0.008 eV of this program's on average (1.0% of their mean size), and 0.04 eV at worst."], "search": "The learned potential PET-MAD relaxed 112 starts, and then 96 changes to the lowest. The starts brought the free molecule down onto the layer, and as that could bond its centre to the surface, 72 more were docked. Another learned potential relaxed the lowest again, with more starts. DFT relaxed 4 of the proposed structures.", "reaction": "RuCp2(g) → RuCp2*", "its_energy_eV": {"covered": {"rev-vdW-DF2": -0.68, "r²SCAN+rVV10": -0.76, "optB88-vdW": -0.83, "RPBE": 0.46, "range": "1.29 eV, 189% of their mean size (0.15 eV without RPBE)", "signs": "differ, but only by RPBE's"}, "clean": {"rev-vdW-DF2": -0.54, "r²SCAN+rVV10": -0.59, "optB88-vdW": -0.62, "RPBE": 0.17}}, "rise_from_the_clean_face_eV": {"rev-vdW-DF2": -0.14, "r²SCAN+rVV10": -0.17, "optB88-vdW": -0.2, "RPBE": 0.29, "range": "0.49 eV, 245% of their mean size (0.06 eV without RPBE)", "signs": "differ, but only by RPBE's"}, "in_rev-vdW-DF2": {"bonded": "Ru to 2 Al", "bonded_on_the_clean_face": "no bond to the slab", "bonds_to_the_slab_Å": {"Ru1–Al(l)": [2.52, 2.52]}, "own_bonds_Å": {"Ru1–C2": 2.15, "Ru1–C4": 2.34, "C2–C4": 1.43, "C4–C6": 1.47, "C6–C8": 1.36, "Ru1–C10": 2.34, "C2–C10": 1.43, "C8–C10": 1.47, "Ru1–C12": 2.23, "Ru1–C14": 2.22, "C12–C14": 1.43, "Ru1–C16": 2.23, "C14–C16": 1.43, "Ru1–C18": 2.34, "C16–C18": 1.44, "Ru1–C20": 2.34, "C12–C20": 1.44, "C18–C20": 1.41}, "bader_charge_e": -0.84, "bader_charges_e": {"Ru1": -0.37, "C2": -0.14, "C4": -0.12, "C6": -0.04, "C8": -0.04, "C10": -0.12, "C12": -0.11, "C14": -0.11, "C16": -0.12, "C18": -0.07, "C20": -0.07}, "work_function_eV": {"the_layer_alone": 4.27, "with_it": 3.69}, "wavenumbers_cm-1": "34 43 47 57 69 100 111 154 185 188 257 281 344 350 351 555 569 572 617 703 770 787 802 807 812 816 818 825 836 871 881 892 893 936 981 999 1003 1034 1036 1040 1046 1101 1104 1239 1241 1312 1332 1339 1347 1364 1392 1424 1500 3047 3079 3101 3104 3117 3130 3134 3136 3146 3159", "structure_Å": "Ru1 0.00 0.00 5.22; C2 -1.51 1.53 5.11; H3 -1.80 1.86 4.11; C4 -2.17 0.54 5.91; H5 -2.99 -0.08 5.56; C6 -1.91 0.87 7.32; H7 -2.36 0.36 8.17; C8 -0.94 1.83 7.36; H9 -0.47 2.24 8.24; C10 -0.56 2.14 5.97; H11 0.09 2.98 5.69; C12 2.07 -0.43 5.90; H13 2.94 0.18 5.66; C14 1.59 -1.54 5.14; H15 2.00 -1.92 4.21; C16 0.46 -2.09 5.84; H17 -0.11 -2.96 5.54; C18 0.33 -1.38 7.08; H19 -0.43 -1.56 7.84; C20 1.31 -0.37 7.12; H21 1.44 0.36 7.92; Al(l) -1.06 -1.03 3.18; Al(l) 1.04 1.07 3.19"}, "notes": ["RuCp2* is bound differently on the clean face (no bond to the slab), so the two faces' values are of unlike states."], "doubts": ["Some of these results are doubtful; see the notes after them."], "notes_on_the_results": {"doubts": ["The layer itself may not last. In rev-vdW-DF2 a structure of it in which a copy rose out of contact with the slab lay 0.27 eV lower, and was set aside."]}, "run_times": ["a search for a fragment's layers with the learned potential PET-MAD (162 atoms): 1,801 s on 16 vCPUs (AMD EPYC).", "anneals by molecular dynamics, and relaxations with a learned potential, and not DFT (150 atoms): 136 s on one shared H100.", "relaxations with a learned potential, and not DFT, 2 runs (150 to 171 atoms): 1 to 55 s each on one shared H100.", "rev-vdW-DF2 relaxation of a slab in our DFT code, 8 runs (150 to 171 atoms): 68 to 888 s each on 16 vCPUs (AMD EPYC, Intel Xeon).", "rev-vdW-DF2 single point on a slab in our DFT code, with a search for lower electronic states, 5 runs (150 to 171 atoms): 82 to 661 s each on 16 vCPUs (AMD EPYC, Intel Xeon).", "a search for a fragment's poses with the learned potential PET-MAD (171 atoms): 1,874 s on 16 vCPUs (AMD EPYC).", "r²SCAN+rVV10 single point on a slab in our DFT code, with a search for lower electronic states, 2 runs (150 to 171 atoms): 439 to 655 s each on 16 vCPUs (Intel Xeon).", "optB88-vdW single point on a slab in our DFT code, with a search for lower electronic states, 2 runs (150 to 171 atoms): 132 to 154 s each on 16 vCPUs (AMD EPYC).", "RPBE single point on a slab in our DFT code, with a search for lower electronic states, 2 runs (150 to 171 atoms): 90 to 112 s each on 16 vCPUs (AMD EPYC, Intel Xeon).", "rev-vdW-DF2 force constants of an adsorbate by finite differences in our DFT code, 4 runs (171 atoms): 1,075 to 3,209 s each on 16 vCPUs (AMD EPYC, Intel Xeon)."]}